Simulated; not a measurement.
{"formula": "Ta3N5", "space_group": "Cmcm", "property": "the electronic and static permittivities, Born charges and optical vibrations at Γ", "method": {"name": "the dielectric response, starting from the crystal as relaxed in PBE+D3", "program": "our DFT code", "run_in": "PBE+D3", "as_run": ["Our DFT code calculated the response to a field and the vibrations at Γ by perturbation theory in PBE+D3, for the relaxed crystal. The k-mesh may be coarse for the vibrations. It wasn't refined further, since a small error in their forces would change the static permittivity by under 4%."], "by_quantity": ["birefringence: PBE+D3, of the electrons alone, at long wavelengths; in size", "refractive index: PBE+D3, of the electrons alone, at long wavelengths"], "in_general": "Perturbation theory gives the electronic permittivity and, except in most magnets, the Born charges. Where it can't take the ground state's functional, another stands in. Harmonic vibrations give the ions' part. Against measurements, r²SCAN's electronic permittivity was typically 5% off (HSE06's 2%), at worst 31% high or 66% low, and the top frequency 3%. Across 120 crystals, r²SCAN's static permittivity was typically 4% off below 20, and 21% above. Our DFT code gives the electrons' response and force constants. A repeat uses VASP. Our own scripts take slopes where runs give only forces or Berry phases, impose symmetry and sum rules, find the modes, and apply Gonze and Lee's formulas.", "caveats": ["In our tests r²SCAN's ε∞ was 7% above measurement in GaAs, but 29% in Cu₂O, whose band edge has d states."]}, "caution": "Some of these results are doubtful; see the notes after them.", "values": {"electronic_permittivity": 10.57, "static_permittivity": 43.9, "refractive_index": 3.252, "birefringence": 0.105, "lowest_optical_vibration_at_Γ_in_cm⁻¹": 84, "highest_vibration_at_Γ_without_the_longitudinal_shift_in_cm⁻¹": 885, "highest_vibration_at_Γ_with_the_longitudinal_shift_in_cm⁻¹": 937}, "structure": {"cell": {"a": 3.885, "b": 10.25, "c": 10.276}, "sites": [["Ta", "4c", 0, 0.1981, 0.25], ["Ta", "8f", 0, 0.1334, 0.5596], ["N", "4c", 0, 0.7636, 0.25], ["N", "8f", 0, 0.047, 0.1199], ["N", "8f", 0, 0.3091, 0.0735]], "relaxed_in": "PBE+D3", "starting_structure": "a measured one from the Crystallography Open Database"}, "notes_on_the_results": {"notes": ["Our DFT code calculated the response to a field and the vibrations at Γ by perturbation theory in PBE+D3, for the relaxed crystal. The k-mesh may be coarse for the vibrations. It wasn't refined further, since a small error in their forces would change the static permittivity by under 4%.", "Electronic permittivity ε∞, with the ions held: 10.86 along a, 10.68 along b and 10.18 along c, with a mean of 10.57. Well below the gap and above the vibrations, the mean gives a refractive index of 3.252, and the birefringence is 0.105. In PBE+D3, whose gaps are usually too narrow, the least direct gap is only 1.49 eV, so the index and the figures that follow from it may be too large. In our tests r²SCAN's ε∞ was 7% above measurement in GaAs, but 29% in Cu₂O, whose band edge has d states.", "Born charges in e, as means over directions: Ta1 +7.53 (principal values +6.66, +7.17 and +8.76), Ta2 +6.91 (principal values +5.53, +7.28 and +7.93), N1 −4.40 (principal values −6.41, −4.12 and −2.66), N2 −4.06 (principal values −6.88, −4.24 and −1.06), N3 −4.42 (principal values −6.60, −3.60 and −3.06).", "Static permittivity, with the ions free and the cell held: 35.4 along a, 39.8 along b and 56.3 along c, with a mean of 43.9. Of the 33.3 that the ions add to the mean, 6.88 comes from the vibration at 315 cm⁻¹ (kinetic energy 91% N), 6.87 from that at 468 cm⁻¹ (94% N) and 6.39 from that at 267 cm⁻¹ (87% N and 13% Ta). The lowest vibration that adds 0.1 or more is at 89 cm⁻¹ (93% Ta), and adds 2.93. The polar vibrations' mean frequency, weighted by what each adds and taken over inverse squares, is 220 cm⁻¹.", "Optical vibrations at Γ, without the longitudinal shift, run from 84 to 885 cm⁻¹, and number 45. The lowest one's kinetic energy is 93% Ta, and the highest one's 100% N. With the field that a long polar wave brings, the highest frequency in any direction is 937 cm⁻¹."], "on_the_method": {"caveats": ["In PBE+D3, whose gaps are usually too narrow, the least direct gap is only 1.49 eV, so the index and the figures that follow from it may be too large."]}}, "run_times": {"this_calculation": ["Our DFT code, PBE+D3 DFPT Γ-point phonons, permittivity and Born charges with their ground state (16 atoms, 108 k-points, 864-point k-mesh for the field's response in a reduced basis): 4.6 min on 16 vCPUs (AMD EPYC)."]}}